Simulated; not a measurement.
{"formula": "AmB2O4Cl", "space_group": "P-1", "property": "refractive index and optical absorption", "method": {"name": "r²SCAN by independent particles, moved to HSE06's gap, without excitons, local fields, phonons or spin–orbit coupling", "program": "dft", "known_error": "We have no test on magnets, and in our tests on 54 other crystals with direct gaps over 1.2 eV, it missed the refractive index measured below the gap by 3% on average."}, "notes": ["Spin–orbit coupling, which is left out, splits a partly filled f shell, and may change the gap and this spectrum markedly.", "The onsets share the error of HSE06's gap. We have no test on such magnets, and in our tests on four magnetic dioxides of actinides HSE06 missed the measured gap by 0.3 eV on average.", "The remaining notes are on the crystal's structure and ground state.", "Nearly all the compounds of Am from which the hull is built are copies of like elements' compounds, so a missing competing phase is likelier than usual.", "A partly filled 5f shell has several states in r²SCAN, and a calculation can end in one that is up to 0.1 eV per atom above the lowest, with another gap and another ranking of the magnetic orders. In our tests against measurement, r²SCAN bound trivalent americium too weakly, by about 0.8 eV for each Am atom, and tetravalent by 0.4. So it can make americium divalent where it really isn't.", "The ground state's moments on americium are the spins alone, without the orbital moments that spin–orbit coupling brings. In trivalent americium, the usual kind, the orbital moment cancels the spin, so americium may really have no moment.", "r²SCAN puts the filled 5f levels of americium too high and the empty ones too low, so the real gap may be much wider than r²SCAN's, as it was by 1.5 to 2 eV in our tests of three dioxides.", "With spin–orbit coupling a gap in r²SCAN is usually too narrow, so it needn't be nearer the real one than the gap without.", "r²SCAN can choose the wrong magnetic order, or give one to a crystal that really has none."], "caution": "Some of these results are doubtful; see the notes after them.", "structure": {"cell": {"a": 4.189, "b": 6.533, "c": 8.037, "alpha": 82.52, "beta": 87.98, "gamma": 71.72}, "sites": [["Am", "2i", 0.2108, 0.0369, 0.2204], ["B", "2i", 0.1733, 0.3457, 0.8515], ["B", "2i", 0.431, 0.4388, 0.1967], ["O", "2i", 0.093, 0.4646, 0.1737], ["O", "2i", 0.169, 0.1473, 0.9185], ["O", "2i", 0.369, 0.7648, 0.7843], ["O", "2i", 0.4886, 0.3697, 0.8163], ["Cl", "2i", 0.1366, 0.2037, 0.5422]], "relaxed_in": "r²SCAN", "starting_structure": "a guess, made by putting other elements into another crystal's structure, with its cell estimated from like compounds, by learned potentials and a fit to DFT's volumes"}, "values": {"refractive_index_at_long_wavelengths": 1.78, "electronic_permittivity": 3.18, "refractive_index_at_589_nm": 1.81, "refractive_index_at_589_nm_by_polarisation": {"at 24° from c": 1.79, "at 19° from b": 1.81, "at 19° from a": 1.83}, "birefringence_at_long_wavelengths": 0.04, "birefringence_at_589_nm": 0.044, "abbe_number": 36, "onset_of_direct_absorption_at_1_per_μm_eV": 3.32, "onset_above_band_gap_eV": 0.04, "onset_of_direct_absorption_at_10_per_μm_eV": 7.67, "direct_absorption_at_589_nm_per_μm": 0, "efficiency_of_an_ideal_solar_cell_0.5_μm_thick_by_direct_absorption_percent": 1.8}, "ground_state": {"method": "r²SCAN", "program": "dft", "energy_above_hull_meV_per_atom": 16, "magnetic_order": "ferromagnetic", "kind_of_order_is_decided_in_this_method": false}, "notes_on_the_results": {"notes": ["Every transition is moved up by 2.63 eV, which makes the least direct gap 3.29 eV, as in HSE06. That is also its band gap, to within 0.02 eV.", "The transition across r²SCAN's least direct gap, at Γ, is forbidden or nearly so: its Kane energy 2|p|²/m is under 0.01 eV. No transition at that point up to 3.0 eV higher has a mean Kane energy of 1 eV.", "The polarisations' onsets lie close together: their spread, from where one reaches 1 per μm to where all do, is 0.04 eV.", "Up to 10 eV, the mean ε₂, smoothed by 0.1 eV, has peaks of 0.64 at 3.5 eV, 0.36 at 6.3 eV and 2.0 at 8.6 eV.", "The shift exceeds the gap that it corrects, so the strength of the absorption near the edge is uncertain. Where that absorption is strong, the index is uncertain too, even at long wavelengths. In a magnet one shift for all transitions is crude, and those within an ion's own shell, which colour many such crystals, are missing. With Am, spin–orbit coupling could lower the edge by anything from almost nothing to about 1.2 eV, and no value from this spectrum is corrected for that. If p, d or f levels of Am form a band edge, spin–orbit coupling mixes them, which can brighten a weak or forbidden transition, though not one that parity forbids. r²SCAN misplaces the f levels of Am, so the transitions from or to them are unreliable.", "The remaining notes are on the crystal's structure and ground state.", "The magnetic order is undecided, since the lowest states are too close to rank with confidence."]}, "run_times": {"this_property": ["HSE06 single point with band energies, 2 runs (16 atoms, 40 k-points, bands at 6 k-points, spin-polarised): 6.6 to 7.7 min each on 16 vCPUs (Intel Xeon).", "PBEsol+U single point, 2 runs (16 atoms, 18 k-points, spin-polarised): 23 to 42 s each on 4 vCPUs (Intel Xeon).", "PBEsol+U search for the lowest filling of the orbitals (16 atoms, 18 k-points, spin-polarised, light settings): 76 s on 4 vCPUs (Intel Xeon).", "r²SCAN single point with independent-particle optics, 2 runs (16 atoms, 216 k-points, spin-polarised): 69 s (1 k-point for the optics, 45 empty bands) and 6.9 min (70 empty bands, k·p interpolation between the k-points) on 16 vCPUs (Intel Xeon).", "Together these used 6.1 vCPU-hours."]}}